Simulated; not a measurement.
{"formula": "BaZn(SeO4)2", "space_group": "R-3", "property": "band gap under pressure", "method": {"name": "r²SCAN, from cells of slightly less and more volume with the shape and atoms relaxed, at 0 K", "program": "dft", "known_error": "In our tests of r²SCAN on nine mostly stiff crystals without moments, the gap's dE/d ln V was on average 1.0 eV from the measured one and its dE/dP 7 meV per GPa, though a soft crystal's error per GPa can be many times that."}, "notes": ["The remaining notes are on the crystal's structure and ground state.", "The gap in r²SCAN is typically 20 to 30% too narrow, by our tests."], "structure": {"cell": {"a": 5.031, "c": 22.607}, "sites": [["Ba", "3a", 0, 0, 0], ["Zn", "3b", 0, 0, 0.5], ["Se", "6c", 0, 0, 0.2415], ["O", "6c", 0, 0, 0.3146], ["O", "18f", 0.013, 0.3567, 0.8882]], "relaxed_in": "r²SCAN", "starting_structure": "a calculated one from the Alexandria database"}, "values": {"gap_slope_with_pressure_meV_per_GPa": 20.9, "gap_slope_with_log_volume_eV": -1.08, "least_direct_gap_slope_with_log_volume_eV": -1.32, "hydrostatic_bulk_modulus_GPa": 51.5}, "ground_state": {"method": "r²SCAN", "program": "dft", "energy_above_hull_meV_per_atom": 23, "band_gap_eV": 4.03, "magnetic_order": "none"}, "notes_on_the_results": {"notes": ["With 2% less and more volume (steps of 0.02 in ln V), and the shape and atoms relaxed, the pressure changes by +1.09 and −0.97 GPa, which is a bulk modulus of 51.5 GPa. Each 1% of volume changes a by 0.19% and c by 0.62%.", "The r²SCAN gap changes by +21 meV when squeezed and by −22 meV when stretched, so dE/d ln V is −1.08 eV and dE/dP is 20.9 meV per GPa.", "The least direct gap changes by +26 meV when squeezed and by −27 meV when stretched, so its dE/d ln V is −1.32 eV and its dE/dP is 25.6 meV per GPa."]}, "run_times": {"this_property": ["r²SCAN relaxation in a fixed cell, 5 runs (12 atoms, 256 k-points): from 7 s (2 steps) to 12 s (4 steps) on 16 vCPUs (AMD EPYC), summing to 46 s.", "r²SCAN single point with band energies, 3 runs (12 atoms, 64 k-points, bands at 33 k-points): 10 to 13 s each on 4 vCPUs (AMD EPYC), summing to 36 s.", "Together these used 15 vCPU-minutes."]}}